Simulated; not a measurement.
{"formula": "Sr6InRu2O12", "space_group": "C2/m", "property": "electric field gradients and quadrupole couplings", "method": {"name": "r²SCAN", "program": "dft", "known_error": "In our tests on 74 crystals, none a known magnet or with a U, 83 quadrupole couplings lay typically 10% from the measured ones, but small ones can be far off, and in four salts with nearly degenerate d orbitals Fe's Mössbauer splittings were mostly 1.6 to 3 times too large."}, "notes": ["The gradients are for atoms at rest. Vzz is the tensor's principal value of largest size. A coupling is the size of eQVzz/h, for the isotope's tabulated quadrupole moment Q (Stone, IAEA, INDC(NDS)-0833, 2021). A site's number counts its element's sites in the structure's order.", "Spin–orbit coupling is left out, which can move the gradients at and beside In. In our tests it moved some heavy elements' by next to nothing, and Bi's in Bi₂Se₃ by over half.", "The gradients are those of the magnetic state, whose order, uneven filling of the orbitals or slight distortion can give a site a gradient or an asymmetry that the structure's symmetry forbids. Where it makes a site's atoms differ, the largest is given. An NQR line leaves out the hyperfine field of that order, which would split it.", "The remaining notes are on the crystal's structure and ground state.", "Without a U, r²SCAN can turn an insulating oxide or halide with moments into a metal.", "r²SCAN can give a metal moments that are too large, or that the real one lacks, and can choose the wrong order."], "caution": "Some of these results are doubtful; see the notes after them.", "values": {"sites": {"Sr1": {"Vzz_1e21_V_per_m2": -7.71, "asymmetry": 0.1, "isotope": "87Sr", "quadrupole_coupling_size_MHz": 56.9, "highest_NQR_line_MHz": 9.47}, "Sr2": {"Vzz_1e21_V_per_m2": 3.15, "asymmetry": 0.81, "isotope": "87Sr", "quadrupole_coupling_size_MHz": 23.3, "highest_NQR_line_MHz": 3.66}, "Sr3": {"Vzz_1e21_V_per_m2": -4.85, "asymmetry": 0.4, "isotope": "87Sr", "quadrupole_coupling_size_MHz": 35.7, "highest_NQR_line_MHz": 5.88}, "In": {"Vzz_1e21_V_per_m2": -10.7, "asymmetry": 0.06, "Vzz_axis": "towards a neighbouring O", "isotope": "115In", "quadrupole_coupling_size_MHz": 200, "highest_NQR_line_MHz": 33.3}, "Ru": {"Vzz_1e21_V_per_m2": 4.74, "asymmetry": 0.54, "isotope": "101Ru", "quadrupole_coupling_size_MHz": 52.8, "highest_NQR_line_MHz": 15.1}, "O1": {"Vzz_1e21_V_per_m2": 8.85, "asymmetry": 0.08, "isotope": "17O", "quadrupole_coupling_size_MHz": 5.48, "highest_NQR_line_MHz": 1.64}, "O2": {"Vzz_1e21_V_per_m2": 2.59, "asymmetry": 0.17, "isotope": "17O", "quadrupole_coupling_size_MHz": 1.6, "highest_NQR_line_MHz": 0.478}, "O3": {"Vzz_1e21_V_per_m2": 4.9, "asymmetry": 0.12, "isotope": "17O", "quadrupole_coupling_size_MHz": 3.03, "highest_NQR_line_MHz": 0.907}, "O4": {"Vzz_1e21_V_per_m2": 5.03, "asymmetry": 0.01, "isotope": "17O", "quadrupole_coupling_size_MHz": 3.11, "highest_NQR_line_MHz": 0.933}, "O5": {"Vzz_1e21_V_per_m2": 9.05, "asymmetry": 0.07, "isotope": "17O", "quadrupole_coupling_size_MHz": 5.6, "highest_NQR_line_MHz": 1.68}}}, "structure": {"cell": {"a": 17.016, "b": 5.668, "c": 6.861, "beta": 114.34}, "sites": [["Sr", "4i", 0.1204, 0, 0.7147], ["Sr", "4i", 0.2128, 0, 0.2879], ["Sr", "4i", 0.4494, 0, 0.713], ["In", "2a", 0, 0, 0], ["Ru", "4i", 0.3316, 0, 0.0038], ["O", "4e", 0.25, 0.25, 0], ["O", "4i", 0.0616, 0, 0.337], ["O", "4i", 0.2799, 0, 0.6844], ["O", "4i", 0.3806, 0, 0.3197], ["O", "8j", 0.0866, 0.2628, -0.0073]], "relaxed_in": "r²SCAN", "starting_structure": "a guess, made by putting other elements into another crystal's structure, and relaxing or resizing it with learned potentials"}, "ground_state": {"method": "r²SCAN", "program": "dft", "energy_above_hull_meV_per_atom": 0, "magnetic_order": "ferromagnetic", "kind_of_order_is_decided_in_this_method": false}, "notes_on_the_results": {"notes": ["By Löwdin's projections, In's p orbital along the axis of Vzz holds 0.45 electrons, and the two across it 0.42 each on average. These counts move charge from anions to cations, so they compare only between sites with like neighbours, and to about 0.03 electron. In our tests an imbalance of under 0.2 electron followed the gradient poorly.", "At Sr1, Sr2, Sr3, Ru, O1, O2, O3, O4 and O5, a coarser mesh of k-points may change the gradient by up to a quarter, or by 0.04 × 10²¹ V/m² where it is small.", "Where the asymmetry is near 1, Vzz's sign and axis say little.", "The remaining notes are on the crystal's structure and ground state.", "The magnetic order is undecided, since the lowest states are too close to rank with confidence.", "The ground state leaves out spin–orbit coupling, which is strong on Ru, and can change or remove the moments, and with them the order and any gap."]}, "run_times": {"this_property": ["r²SCAN single point with electric field gradients, 2 runs (21 atoms, spin-polarised): 1.8 min (315 k-points) and 2.0 min (640 k-points) on 16 vCPUs (AMD EPYC).", "r²SCAN single point (21 atoms, 315 k-points, spin-polarised): 87 s on 16 vCPUs (AMD EPYC).", "Together these used 85 vCPU-minutes."]}}